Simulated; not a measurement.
{"formula": "V8CN2", "space_group": "C2/m", "property": "relaxed structure and formation energy", "method": {"name": "r²SCAN", "program": "dft", "known_error": "On alloys and other crystals with few anions or none in our tests, it missed measured formation enthalpies by 0.05 eV per atom and volumes by 1.5% on average. Its competing phases and elements may have used any of our builds. Put on one zero, their energies agreed within 0.13 meV per atom in nine of ten, but about one magnetic run in fifty ended in another state."}, "notes": ["A learned potential took the relaxation's first steps, and DFT finished it. No distortion of lower symmetry was looked for, except any that an order of spins or orbitals brings, so the crystal may be unstable against one.", "The hull is built from a list of measured and predicted phases of these elements, in the same method. Most of those were relaxed by a learned potential and then loosely by DFT, which in a few left the potential's cell as it was.", "In our tests the cohesive energies of 22 transition metals missed by 0.4 eV per atom on average, and a compound carries its elements' errors in proportion.", "The states at the Fermi level are averaged over about 0.1 eV.", "A label such as V1 counts that element's sites, in the structure's order.", "The formation energy is relative to bcc V, graphite and N₂ molecules.", "Our list of phases has no other structure of this formula, so none was compared."], "structure": {"cell": {"a": 8.763, "b": 6.69, "c": 4.217, "beta": 92.44}, "sites": [["V", "4i", 0.1623, 0, 0.707], ["V", "4i", 0.385, 0, 0.2392], ["V", "8j", 0.1188, 0.2124, 0.2375], ["C", "2a", 0, 0, 0], ["N", "4i", 0.3867, 0, 0.7379]], "relaxed_in": "r²SCAN", "before_relaxation": {"source": "a calculated one from the Alexandria database", "space_group": "C2/m", "cell": {"a": 8.822, "b": 6.756, "c": 4.231, "beta": 92.78}, "sites": [["V", "4i", 0.1621, 0, 0.7079], ["V", "4i", 0.3864, 0, 0.2402], ["V", "8j", 0.1189, 0.2126, 0.2368], ["C", "2a", 0, 0, 0], ["N", "4i", 0.386, 0, 0.7377]]}}, "values": {"formation_energy_eV_per_atom": -0.679, "energy_above_hull_meV_per_atom": 84, "cohesive_energy_eV_per_atom": 5.64, "band_gap_eV": 0.0, "states_at_fermi_level_per_eV_per_atom": 0.61, "unenhanced_sommerfeld_coefficient_mJ_per_K2_per_mol_of_atoms": 1.43, "density_g_per_cm3": 6.02, "volume_Å3_per_atom": 11.23, "magnetic_order": "none", "dimensions_of_bonding": 3, "is_polar": false, "nearest_neighbours_Å": {"V–C": 1.92, "V–N": 1.93}, "neighbours": {"V1": "1 C at 1.92 Å, 1 N at 1.97 Å (C–V–N 136°) and 11 V (10 at 2.45 to 2.91 and 1 at 3.27 Å)", "V2": "3 N (1 at 2.00, 1 at 2.10 and 1 at 2.11 Å) and 12 V at 2.73 to 2.93 Å", "V3": "1 N at 1.93 Å, 1 C at 2.00 Å (N–V–C 136°) and 13 V at 2.45 to 3.16 Å", "C": "6 V (2 at 1.92 and 4 at 2.00 Å) [CV₆ octahedron, angles 86 to 94°]", "N": "6 V at 1.93 to 2.11 Å [NV₆ octahedron, angles 87 to 93°]"}, "lowest_mixture_of_other_formulas": [{"formula": "V4CN", "space_group": "P2_1/c", "share_of_atoms": 0.545, "formation_energy_eV_per_atom": -0.842, "structure_is_by_analogy": true}, {"formula": "V8N", "space_group": "P4_2/mnm", "share_of_atoms": 0.273, "formation_energy_eV_per_atom": -0.387, "structure_is_from": "the Materials Project"}, {"formula": "V2N", "space_group": "P-31m", "share_of_atoms": 0.182, "formation_energy_eV_per_atom": -1.094, "structure_is_from": "the Materials Project"}], "energy_above_that_mixture_meV_per_atom": 84}, "notes_on_the_results": {"notes": ["Through their 1 C and 1 N, V1 and V3 each share corners with 10 V (V–C/N–V 86 to 180°). Through its 3 N, V2 shares edges with 2 V, and corners with 11 V (V–N–V 87 to 179°).", "No lower state came from starting with parallel or opposed spins."]}, "run_times": {"relaxation_and_ground_state": ["The learned potential PET-OMat, first guess at the structure, which DFT may not use (11 atoms): 7 s on 4 vCPUs (AMD EPYC).", "r²SCAN single point, 5 runs (11 atoms): from 14 s (288 k-points, light settings) to 23 s (320 k-points, light settings) on 4 vCPUs (Intel Xeon), summing to 90 s.", "r²SCAN single point, 23 runs: from 10 s (11 atoms, 720 k-points) to 1.8 min (22 atoms, 160 k-points, spin-polarised, light settings) on 16 vCPUs, summing to 14 min.", "r²SCAN relaxation (11 atoms, 336 k-points, 7 steps): 19 s on 16 vCPUs (Intel Xeon).", "r²SCAN single point with band energies (11 atoms, 360 k-points, bands at 476 k-points): 23 s on 16 vCPUs (Intel Xeon).", "Together these used 4.0 vCPU-hours."]}}